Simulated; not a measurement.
{"formula": "LiHg3", "space_group": "P6_3/mmc", "property": "surface energy and work function", "of": {"face": "(1 0 -1 0)", "termination": "LiHg, with 2 Hg at 0.93 Å beneath it as cut"}, "method": {"name": "r²SCAN on a slab", "program": "dft", "known_error": "In our r²SCAN tests, work functions were 0.2 eV too low on average and up to 0.7 (37 faces of 16 crystals), and five elements' mean surface energies within 21% of measurement; compounds' are untested."}, "notes": ["The surface stress is rough: in our test on one face of a metal, it went from 0.8 to 1.9 N/m with the mesh and the thickness.", "The cut breaks 25.9 Li–Hg (3.01 to 3.21 Å) and 12.9 Hg–Hg (3.11 Å) bonds per nm², for the two new faces together.", "The slab is bare and stoichiometric. A learned potential (PET-OMat) chose its cut and starting positions, from which r²SCAN relaxed it, with its middle held. A reconstruction may have been missed, and no other thickness was tried.", "The values leave out spin–orbit coupling."], "caution": "Some of these results are doubtful; see the notes after them.", "structure": {"cell": {"a": 6.415, "c": 4.824}, "sites": [["Li", "2c", "1/3", "2/3", 0.25], ["Hg", "6h", 0.8285, 0.657, 0.25]], "relaxed_in": "r²SCAN", "starting_structure": "a calculated one from the Materials Project", "slab": {"atoms": 24, "thickness_A": 16.7, "surface_cell": {"a": 4.82, "b": 6.41, "gamma": 90.0}}}, "values": {"surface_energy_J_per_m2": 0.34, "work_function_eV": 3.82, "tensile_surface_stress_averaged_over_directions_N_per_m": 0.3, "outer_atoms_move_out_from_slab_middle_A": {"Li": -0.33, "Hg": -0.03}}, "ground_state": {"method": "r²SCAN", "program": "dft", "energy_above_hull_meV_per_atom": 7, "magnetic_order": "none"}, "notes_on_the_results": {"notes": ["The atoms of so soft a crystal can stay where the learned potential left them, with forces under the limit, so the outer atoms' moves are unsure.", "Another cut of this face gives 0.41 J/m².", "The remaining notes are on the crystal's structure and ground state.", "Learned potentials relaxed some other structures of this formula and put them higher, and DFT didn't calculate them, so one may still be lower."]}, "run_times": {"this_property": ["The learned potential PET-OMat, first guess at the structure, which DFT may not use (8 atoms): 17 s on 4 vCPUs (Intel Xeon).", "The learned potential PET-OMat, screening and relaxations of candidate slabs, 3 runs (at most 112 atoms): from 38 s (1 face) to 4.0 min (12 faces) on 16 vCPUs, summing to 5.3 min.", "r²SCAN relaxation in a fixed cell (24 atoms, 48 k-points, cell with vacuum, 5 steps): 30 s on 16 vCPUs (AMD EPYC).", "r²SCAN relaxation in a fixed cell (24 atoms, 48 k-points, cell with vacuum, 6 steps): 4 s on one H100 GPU.", "r²SCAN single point (24 atoms, 108 k-points, cell with vacuum): 22 s on 16 vCPUs (AMD EPYC).", "r²SCAN single point, 2 runs (8 atoms): 20 s (1,134 k-points) and 67 s (1,296 k-points) on 4 vCPUs (AMD EPYC).", "r²SCAN single point (24 atoms, 108 k-points, cell with vacuum): 4 s on one H100 GPU.", "r²SCAN relaxation in a fixed cell, 3 runs (24 atoms, 36 k-points, cell with vacuum): from 12 s to 53 s (both of those: 5 steps) on 16 vCPUs, summing to 1.7 min.", "r²SCAN single point, 3 runs (24 atoms, 81 k-points, cell with vacuum): 15 to 54 s each on 16 vCPUs (Intel Xeon), summing to 1.9 min.", "r²SCAN single point (8 atoms, 1,458 k-points): 45 s on 4 vCPUs (Intel Xeon).", "Together these used 2.8 vCPU-hours and 8 s of an H100.", "These runs were for 5 cuts of its faces together."]}}